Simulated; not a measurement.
{"formula": "La6IrAg5", "space_group": "Cmmm", "property": "Bader charges", "method": {"name": "r²SCAN, with Bader's analysis of the density", "program": "our DFT code", "known_error": "In our tests on over 100 crystals, our DFT code's and VASP's mean charges of an element differed by 0.01 e in the median, and by about 0.3 e at most, in perchlorates, where our DFT code's match a calculation with all the electrons."}, "notes": ["Sites are numbered by element in the order of the structure's list, and are given only where an element's atoms differ by 0.05 e or more.", "A Bader charge is not an oxidation state: in a salt it's usually smaller, and in an alloy it also counts how the atoms share the space.", "Our own script averages the atoms' charges, and gives any maximum of the density on a bond between two like atoms of a non-metal or metalloid to those atoms.", "Electrons between the atoms, as in an electride, count as an atom's unless the density has a maximum there.", "The values leave out spin–orbit coupling."], "values": {"mean_charges_e": {"La": 1.32, "Ir": -2.11, "Ag": -1.16}, "charges_of_unlike_sites_e": {"Ag1": -1.19, "Ag2": -1.13, "Ag3": -1.17}, "mean_basin_volumes_Å3": {"La": 23.9, "Ir": 31.8, "Ag": 29.3}}, "structure": {"cell": {"a": 5.283, "b": 16.036, "c": 7.596}, "sites": [["La", "4k", 0, 0, 0.2293], ["La", "8n", 0, 0.3461, 0.2407], ["Ir", "2b", 0.5, 0, 0], ["Ag", "2c", 0.5, 0, 0.5], ["Ag", "4i", 0, 0.1853, 0], ["Ag", "4j", 0, 0.1712, 0.5]], "relaxed_in": "r²SCAN", "starting_structure": "a calculated one from the Alexandria database"}, "ground_state": {"method": "r²SCAN", "program": "our DFT code", "energy_above_hull_meV_per_atom": 24, "magnetic_order": "none"}, "run_times": {"this_property": ["Our DFT code, r²SCAN single point with Bader charges (12 atoms, 320 k-points): 19 s on 16 vCPUs (AMD EPYC)."]}}